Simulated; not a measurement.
{"formula": "Ce5Tl3", "space_group": "I4/mcm", "property": "a calculation that gave no result", "of": {"calculation": "magnetocrystalline anisotropy", "settings": {"functional": "r2SCAN", "self-consistent": false}}, "method": {"name": "magnetocrystalline anisotropy, for the crystal as relaxed in r²SCAN", "program": "dft"}, "notes": ["The remaining notes are on the crystal's structure and ground state.", "r²SCAN leaves the 4f electron of trivalent Ce at the Fermi level, which can make an insulator a metal. A partly filled 4f shell has several states in r²SCAN, and a calculation can end in one that is up to 0.1 eV per atom above the lowest.", "r²SCAN can give a metal moments that are too large, or that the real one lacks, and can choose the wrong order."], "caution": "The crystal's structure or ground state is in some doubt; see the notes after the results.", "structure": {"cell": {"a": 12.742, "c": 6.167}, "sites": [["Ce", "4b", 0, 0.5, 0.25], ["Ce", "16k", 0.0866, 0.222, 0], ["Tl", "4a", 0, 0, 0.25], ["Tl", "8h", 0.1598, 0.6598, 0]], "relaxed_in": "r²SCAN", "starting_structure": "a calculated one from the Open Quantum Materials Database"}, "ground_state": {"method": "r²SCAN", "program": "dft", "energy_above_hull_meV_per_atom": 0, "magnetic_order": "ferromagnetic"}, "notes_on_the_results": {"notes": ["The anisotropy is not settled, since the spins' response to spin–orbit coupling could not be solved.", "The remaining notes are on the crystal's structure and ground state.", "Learned potentials relaxed some other structures of this formula and put them higher, and DFT didn't calculate them, so one may still be lower."]}, "run_times": {"this_calculation": ["r²SCAN single point with force-theorem magnetic anisotropy, stopped by an error (16 atoms, 81 k-points, spin-polarised): 92 s on 16 vCPUs (AMD EPYC)."]}}